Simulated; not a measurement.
{"formula": "LiTlHPO3", "space_group": "C2", "property": "Seebeck coefficient against doping and temperature", "of": {"carriers": "holes"}, "method": {"name": "Boltzmann equation at a constant relaxation time, on HSE06's bands with spin–orbit coupling, as our own script fitted them to its levels and r²SCAN's", "program": "The DFT code and BoltzTraP2 26.3.1", "known_error": "In our only tests with gaps over 1 eV in r²SCAN, on three oxides and TiCoSb, whose gaps reach 2.2 eV, it fell short of all 14 measured coefficients, typically by a third."}, "notes": ["BoltzTraP2 interpolated the bands from 348 k-points that symmetry leaves distinct, and misses further points near the edges by about 1 meV.", "Each mass is that of one parabolic band with as many holes and the same conductivity or Seebeck coefficient.", "The values without an axis are for grains of all orientations side by side. In so low a symmetry the axes are the conductivity's principal ones, which are found anew at each doping and temperature.", "While one sign of carrier conducts, the coefficient depends on how the relaxation time changes with energy, and not on its length. The second set of values has scattering in proportion to the density of states, which in doped crystals missed measurements by more, nearly always falling short, and sometimes had the wrong sign.", "Doping only moves the Fermi level in the static crystal's bands, which is crude at 10²¹ per cm³. Phonon drag and polarons are left out, and whether the crystal can be so doped or so heated isn't calculated.", "The remaining notes are on the crystal's structure and ground state.", "The gap in r²SCAN+rVV10 is typically 20 to 30% too narrow, by our tests.", "With spin–orbit coupling a gap in r²SCAN+rVV10 is usually too narrow, so it needn't be nearer the real one than the gap without."], "caution": "Some of these results are doubtful; see the notes after them.", "structure": {"cell": {"a": 14.194, "b": 5.006, "c": 5.317, "beta": 90.73}, "sites": [["Li", "4c", 0.2483, 0, 0.1843], ["Tl", "4c", 0.0891, 0.0319, 0.7497], ["H", "4c", 0.0568, 0.6013, 0.2177], ["P", "4c", 0.1429, 0.4919, 0.3083], ["O", "4c", 0.1362, 0.1904, 0.268], ["O", "4c", 0.1494, 0.5633, 0.5871], ["O", "4c", 0.2202, 0.6218, 0.1512]], "relaxed_in": "r²SCAN+rVV10", "starting_structure": "a measured one from the Crystallography Open Database"}, "values": {"net_doping_per_cm3": [1e+18, 1e+19, 1e+20, 1e+21], "seebeck_coefficient_microvolt_per_K": {"300 K": [708, 510, 313, 130], "600 K": [776, 578, 380, 184], "900 K": [806, 608, 409, 210]}, "seebeck_coefficient_with_scattering_by_density_of_states_microvolt_per_K": {"300 K": [656, 458, 265, 103], "600 K": [758, 560, 363, 180], "900 K": [808, 610, 412, 220]}, "seebeck_coefficient_by_axis_microvolt_per_K": {"best conducting": {"300 K": [716, 517, 320, 134], "600 K": [786, 587, 389, 194], "900 K": [816, 618, 420, 221]}, "second": {"300 K": [692, 494, 298, 122], "600 K": [767, 569, 371, 178], "900 K": [798, 600, 401, 203]}, "third": {"300 K": [736, 538, 338, 134], "600 K": [770, 571, 372, 168], "900 K": [788, 590, 391, 188]}}, "conductivity_over_relaxation_time_1e18_per_ohm_m_s": {"300 K": [0.014, 0.14, 1.3, 12], "600 K": [0.011, 0.11, 1.1, 11], "900 K": [0.01, 0.1, 1.0, 9.6]}, "conductivity_over_relaxation_time_by_axis_1e18_per_ohm_m_s": {"best conducting": {"300 K": [0.018, 0.18, 1.8, 17], "600 K": [0.016, 0.16, 1.6, 15], "900 K": [0.015, 0.15, 1.5, 14]}, "second": {"300 K": [0.018, 0.18, 1.7, 14], "600 K": [0.014, 0.14, 1.3, 12], "900 K": [0.012, 0.12, 1.1, 11]}, "third": {"300 K": [0.0051, 0.051, 0.52, 5.5], "600 K": [0.0046, 0.046, 0.46, 4.4], "900 K": [0.0038, 0.038, 0.38, 3.6]}}, "fermi_level_below_the_valence_band_top_eV": {"300 K": [-0.15, -0.09, -0.03, 0.05], "600 K": [-0.35, -0.23, -0.11, 0.02], "900 K": [-0.57, -0.4, -0.21, -0.02]}, "conductivity_mass_in_electron_masses": {"300 K": [2.1, 2.1, 2.1, 2.3], "600 K": [2.5, 2.5, 2.5, 2.6], "900 K": [2.8, 2.8, 2.8, 2.9]}, "seebeck_mass_in_electron_masses": {"300 K": [5.3, 5.3, 5.2, 5.0], "600 K": [4.5, 4.5, 4.4, 4.2], "900 K": [3.7, 3.7, 3.7, 3.5]}, "highest_power_factor_over_relaxation_time_1e10_W_per_m_K2_s": {"300 K": 22, "600 K": 36, "900 K": 42}, "doping_at_that_power_factor_per_cm3": {"300 K": 7e+20, "600 K": 1e+21, "900 K": 1e+21}, "seebeck_coefficient_at_that_power_factor_microvolt_per_K": {"300 K": 161, "600 K": 184, "900 K": 210}, "gap_of_these_bands_eV": 4.79}, "ground_state": {"method": "r²SCAN+rVV10", "program": "dft", "energy_above_hull_meV_per_atom": 1, "magnetic_order": "none"}, "notes_on_the_results": {"notes": ["The bands are r²SCAN's, corrected by a fit to HSE06's own levels at 48 k-points. Near the edges the fit misses a point that is left out of it by about 5 meV, on average.", "The bands have a gap of 4.79 eV, against a gap of 4.13 eV in r²SCAN with spin–orbit coupling.", "Within 0.3 eV of their top, the valence bands have maxima at the zone-boundary point k = (0.5, 0.5, 0) (one valley), at a point near k = (0.1, 0.02, −0.4) (2 valleys, 0.02 eV lower) and at the zone-boundary point k = (0, 0, 0.5) (one valley, 0.19 eV lower). Here k is in the reciprocal axes of the conventional cell. Valleys with a barrier of under 15 meV between them count as one.", "The highest power factor is sought among the dopings of 10¹⁷ to 10²¹ per cm³ that give the coefficient the carriers' own sign, and leave the Fermi level within 0.5 eV of the gap. At 600 and 900 K it is still rising at one of those limits."]}, "run_times": {"this_property": ["r²SCAN single point, 2 runs (14 atoms): 11 s (60 k-points) and 19 s (192 k-points) on 4 vCPUs (AMD EPYC).", "r²SCAN single point with band energies, 2 runs (14 atoms, 60 k-points): 8 s (bands at 68 k-points) and 11 s (bands at 110 k-points) on 16 vCPUs (AMD EPYC).", "r²SCAN+SOC single point with band energies, 7 runs (14 atoms, 60 k-points): from 8 s (bands at 12 k-points) to 49 s (bands at 150 k-points) on 16 vCPUs, summing to 2.9 min.", "Gaussian-process model of a hybrid's correction to the bands, 3 runs: 2 to 3 s each on 4 vCPUs (AMD EPYC), summing to 7 s.", "HSE06+SOC single point with band energies, 2 runs (14 atoms, 30 k-points, light settings): 1.8 min (bands at 16 k-points) and 2.6 min (bands at 20 k-points) on 16 vCPUs (Intel Xeon).", "BoltzTraP2, band interpolation and Boltzmann transport (14 atoms, 14 bands, 348 irreducible k-points): 7 s on 4 vCPUs (AMD EPYC).", "BoltzTraP2, band interpolation and search for valleys (14 atoms, 14 bands, 348 irreducible k-points): 4 s on 4 vCPUs (AMD EPYC).", "Together these used 2.1 vCPU-hours."]}}